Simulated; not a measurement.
{"formula": "Ti5In6", "space_group": "Immm", "property": "orbital make-up of the electronic states", "method": {"name": "r²SCAN, with Löwdin's projections of the states", "program": "our DFT code", "known_error": "In our tests on 61 crystals, our DFT code and VASP agreed within 0.05 eV on a centre and 1 point on a share nine times in ten, but another choice of orbitals often changes a share by 10 to 60% of itself, and typically moves a centre by 0.1 eV, or by 0.3 for an early metal's d and 0.7 for a metal's p."}, "notes": ["Our DFT code projects the states on free atoms' orbitals, made orthogonal by Löwdin's method, and our own script averages over energy, so counts and shares are approximate.", "A shell's centre is the mean energy of the middle 80% of its filled states, over all its element's atoms, and its marks are the means around their 10% and 90% points. Its count includes its share of the bonds, so a formally empty shell has one too.", "Energies are from the Fermi level, and states are counted down to −17 eV. A shell may have gaps between its marks, so its centre is a mean and needn't be a level. Weight in a distant band can pull a mark far out, and the centre too.", "Densities of states are of both spins, and are converged to about 5%, except beside narrow peaks and in dips. Those at the Fermi level are averaged over about 0.1 eV, so beside a steep edge they take in its tail.", "The rest of the states lies in shells that aren't named, such as most elements' outer s, or in no orbital, as between the atoms. Most metals' empty p shells aren't projected on, so their neighbours' counts and shares take in part of that weight.", "These states are calculated without spin–orbit coupling, which would split In 5p.", "The remaining notes are on the crystal's structure and ground state.", "r²SCAN can give a metal moments that are too large, or that the real one lacks, and can choose the wrong order."], "values": {"filled_shells": {"Ti 3d": {"electrons_per_atom": 3.0, "centre_eV": -1.35, "lower_mark_eV": -4.0, "upper_mark_eV": -0.3}, "In 5s": {"electrons_per_atom": 1.1, "centre_eV": -6.2, "lower_mark_eV": -8.7, "upper_mark_eV": -2.9}, "In 5p": {"electrons_per_atom": 2.3, "centre_eV": -3.1, "lower_mark_eV": -7.0, "upper_mark_eV": -0.9}}, "states_at_the_fermi_level_per_eV_per_atom": 0.49, "mean_states_per_eV_per_atom_in_ranges_from_the_fermi_level": {"−1.5 to 0 eV": 0.76, "−0.3 to 0 eV": 0.62, "0 to 0.3 eV": 0.46, "0 to 1.5 eV": 0.92}, "shares_at_the_fermi_level_percent": {"Ti 3d": 78, "In 5p": 16, "In 5s": 1, "the rest": 5}, "states_at_the_fermi_level_per_eV_per_atom_of_its_element": {"Ti 3d": 0.85, "In 5s": 0.012, "In 5p": 0.14}}, "structure": {"cell": {"a": 4.594, "b": 7.244, "c": 13.276}, "sites": [["Ti", "2a", 0, 0, 0], ["Ti", "4i", 0, 0, 0.2937], ["Ti", "4j", 0.5, 0, 0.1508], ["In", "4h", 0, 0.2027, 0.5], ["In", "8l", 0, 0.2833, 0.1505]], "relaxed_in": "r²SCAN", "starting_structure": "a calculated one from the Alexandria database"}, "ground_state": {"method": "r²SCAN", "program": "our DFT code", "energy_above_hull_meV_per_atom": 78, "magnetic_order": "antiferromagnetic"}, "notes_on_the_results": {"notes": ["Within 1.5 eV of the Fermi level the density of states, per eV and atom and averaged over about 0.1 eV, is highest (1.34) at +0.85 eV. Within 1.5 eV of the Fermi level it is lowest (0.43) at +0.15 eV."]}, "run_times": {"this_property": ["Our DFT code, r²SCAN single point with density of states (22 atoms, 120 k-points, 630-point k-mesh for the density of states, spin-polarised): 2.9 min on 16 vCPUs (Intel Xeon)."]}}